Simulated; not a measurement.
{"series": "The ions of MCl4(NH2), in the gas", "what_changes": "the central atom, M", "about": "These values are gathered from the members' own records, and the series may have further members that aren't given here. A pair of members is compared in the methods that have both. The methods disagree on it if two put it in opposite orders, each by more than any stated margin, and it's otherwise too close to tell if one is within that margin. Signs are counted likewise. A percentage is null where the mean size is within the margin. Agreement between methods doesn't show that they're right.", "quantities": [{"quantity": "the vertical ionisation energy, in eV", "methods_and_checks": ["Single points in PySCF, in a triple-zeta basis with diffuse functions (quadruple zeta for CCSD(T)), on ωB97X-D3(BJ) structures, with a shared spin–orbit shift and, unless the value is vertical, zero-point energy. A member may never have been made. The check that follows covers only the members that are marked as within it. On 24 measured vertical ionisation energies of transition metals' compounds (d⁰ and d¹⁰ halides and oxides, metallocenes and two carbonyls), ωB97M-V is off by a mean of 0.22 eV (2.3%), which passes the limit of 5% that was set beforehand, as do its trends."], "members": [{"member": "TaCl4(NH2)", "ωB97M-V": 10.7, "PBE0-D3(BJ)": 10.41, "r²SCAN-D4": 10.21, "B2GP-PLYP-D3(BJ)": 10.65, "CCSD(T)": 10.73}, {"member": "MoCl4(NH2)", "note": "ωB97M-V is 0.37 eV from CCSD(T) for this value, so the main value is unsure. CCSD(T) is unsure, since its triples move it by 0.64 eV for this value.", "ωB97M-V": 9.37, "PBE0-D3(BJ)": 9.09, "r²SCAN-D4": 8.74, "B2GP-PLYP-D3(BJ)": 8.73, "CCSD(T)": 9.0}, {"member": "WCl4(NH2)", "ωB97M-V": 8.73, "PBE0-D3(BJ)": 8.47, "r²SCAN-D4": 8.22, "B2GP-PLYP-D3(BJ)": 8.29, "CCSD(T)": 8.47}], "agreement": {"margin": 0.05, "all methods": {"on_each_member's_sign": {"agree": 3, "disagree": 0}, "on_each_pair's_order": {"agree": 3, "disagree": 0}}, "PBE0-D3(BJ) against ωB97M-V": {"on_each_member's_sign": {"agree": 3, "disagree": 0}, "on_each_pair's_order": {"agree": 3, "disagree": 0}, "mean_difference": -0.277, "mean_absolute_difference_as_percent_of_the_mean_size": 2.9, "mean_absolute_difference_in_changes_between_members_as_percent_of_their_mean_size": 1.5}, "r²SCAN-D4 against ωB97M-V": {"on_each_member's_sign": {"agree": 3, "disagree": 0}, "on_each_pair's_order": {"agree": 3, "disagree": 0}, "mean_difference": -0.543, "mean_absolute_difference_as_percent_of_the_mean_size": 5.7, "mean_absolute_difference_in_changes_between_members_as_percent_of_their_mean_size": 7.1}, "B2GP-PLYP-D3(BJ) against ωB97M-V": {"on_each_member's_sign": {"agree": 3, "disagree": 0}, "on_each_pair's_order": {"agree": 3, "disagree": 0}, "mean_difference": -0.377, "mean_absolute_difference_as_percent_of_the_mean_size": 3.9, "mean_absolute_difference_in_changes_between_members_as_percent_of_their_mean_size": 29.9}, "CCSD(T) against ωB97M-V": {"on_each_member's_sign": {"agree": 3, "disagree": 0}, "on_each_pair's_order": {"agree": 3, "disagree": 0}, "mean_difference": -0.2, "mean_absolute_difference_as_percent_of_the_mean_size": 2.3, "mean_absolute_difference_in_changes_between_members_as_percent_of_their_mean_size": 20.3}}}, {"quantity": "the adiabatic ionisation energy, in eV", "methods_and_checks": ["Single points in PySCF, in a triple-zeta basis with diffuse functions (quadruple zeta for CCSD(T)), on ωB97X-D3(BJ) structures, with a shared spin–orbit shift and, unless the value is vertical, zero-point energy. A member may never have been made. Each ion has the lowest form that any start reached. Other isomers weren't searched for, and may lie lower. The check that follows covers only the members that are marked as within it. On 23 measured adiabatic ionisation energies of transition metals' compounds (small oxides, carbonyls, Cp compounds and three monofluorides), ωB97M-V is off by a mean of 0.22 eV (2.9%), which passes the limit of 5% that was set beforehand, as do its trends."], "members": [{"member": "TaCl4(NH2)", "ωB97M-V": 9.53, "PBE0-D3(BJ)": 9.37, "r²SCAN-D4": 9.29, "B2GP-PLYP-D3(BJ)": 9.45, "CCSD(T)": 9.53}, {"member": "MoCl4(NH2)", "ωB97M-V": 9.2, "PBE0-D3(BJ)": 8.94, "r²SCAN-D4": 8.68, "B2GP-PLYP-D3(BJ)": 8.65, "CCSD(T)": 8.9}, {"member": "WCl4(NH2)", "ωB97M-V": 8.53, "PBE0-D3(BJ)": 8.28, "r²SCAN-D4": 8.08, "B2GP-PLYP-D3(BJ)": 8.15, "CCSD(T)": 8.33}], "agreement": {"margin": 0.05, "all methods": {"on_each_member's_sign": {"agree": 3, "disagree": 0}, "on_each_pair's_order": {"agree": 3, "disagree": 0}}, "PBE0-D3(BJ) against ωB97M-V": {"on_each_member's_sign": {"agree": 3, "disagree": 0}, "on_each_pair's_order": {"agree": 3, "disagree": 0}, "mean_difference": -0.223, "mean_absolute_difference_as_percent_of_the_mean_size": 2.5, "mean_absolute_difference_in_changes_between_members_as_percent_of_their_mean_size": 10.0}, "r²SCAN-D4 against ωB97M-V": {"on_each_member's_sign": {"agree": 3, "disagree": 0}, "on_each_pair's_order": {"agree": 3, "disagree": 0}, "mean_difference": -0.403, "mean_absolute_difference_as_percent_of_the_mean_size": 4.4, "mean_absolute_difference_in_changes_between_members_as_percent_of_their_mean_size": 28.0}, "B2GP-PLYP-D3(BJ) against ωB97M-V": {"on_each_member's_sign": {"agree": 3, "disagree": 0}, "on_each_pair's_order": {"agree": 3, "disagree": 0}, "mean_difference": -0.337, "mean_absolute_difference_as_percent_of_the_mean_size": 3.7, "mean_absolute_difference_in_changes_between_members_as_percent_of_their_mean_size": 47.0}, "CCSD(T) against ωB97M-V": {"on_each_member's_sign": {"agree": 3, "disagree": 0}, "on_each_pair's_order": {"agree": 3, "disagree": 0}, "mean_difference": -0.167, "mean_absolute_difference_as_percent_of_the_mean_size": 1.8, "mean_absolute_difference_in_changes_between_members_as_percent_of_their_mean_size": 30.0}}}, {"quantity": "the adiabatic electron affinity, in eV", "methods_and_checks": ["Single points in PySCF, in a triple-zeta basis with diffuse functions (quadruple zeta for CCSD(T)), on ωB97X-D3(BJ) structures, with a shared spin–orbit shift and, unless the value is vertical, zero-point energy. A member may never have been made. Each ion has the lowest form that any start reached. Other isomers weren't searched for, and may lie lower. The check that follows covers only the members that are marked as within it. On 36 measured adiabatic electron affinities of transition metals' compounds (mostly oxides and carbonyls, with only two halides), ωB97M-V is off by a mean of 0.20 eV (9.8%), which passes the limit of 12% that was set beforehand, as do its trends."], "members": [{"member": "TaCl4(NH2)", "ωB97M-V": 2.32, "PBE0-D3(BJ)": 2.12, "r²SCAN-D4": 1.98, "B2GP-PLYP-D3(BJ)": 2.09, "CCSD(T)": 2.2}, {"member": "MoCl4(NH2)", "ωB97M-V": 3.93, "PBE0-D3(BJ)": 3.64, "r²SCAN-D4": 3.43, "B2GP-PLYP-D3(BJ)": 3.57, "CCSD(T)": 3.77}, {"member": "WCl4(NH2)", "ωB97M-V": 3.13, "PBE0-D3(BJ)": 2.86, "r²SCAN-D4": 2.69, "B2GP-PLYP-D3(BJ)": 2.85, "CCSD(T)": 3.02}], "agreement": {"margin": 0.05, "all methods": {"on_each_member's_sign": {"agree": 3, "disagree": 0}, "on_each_pair's_order": {"agree": 3, "disagree": 0}}, "PBE0-D3(BJ) against ωB97M-V": {"on_each_member's_sign": {"agree": 3, "disagree": 0}, "on_each_pair's_order": {"agree": 3, "disagree": 0}, "mean_difference": -0.253, "mean_absolute_difference_as_percent_of_the_mean_size": 8.1, "mean_absolute_difference_in_changes_between_members_as_percent_of_their_mean_size": 5.6}, "r²SCAN-D4 against ωB97M-V": {"on_each_member's_sign": {"agree": 3, "disagree": 0}, "on_each_pair's_order": {"agree": 3, "disagree": 0}, "mean_difference": -0.427, "mean_absolute_difference_as_percent_of_the_mean_size": 13.6, "mean_absolute_difference_in_changes_between_members_as_percent_of_their_mean_size": 9.9}, "B2GP-PLYP-D3(BJ) against ωB97M-V": {"on_each_member's_sign": {"agree": 3, "disagree": 0}, "on_each_pair's_order": {"agree": 3, "disagree": 0}, "mean_difference": -0.29, "mean_absolute_difference_as_percent_of_the_mean_size": 9.3, "mean_absolute_difference_in_changes_between_members_as_percent_of_their_mean_size": 8.1}, "CCSD(T) against ωB97M-V": {"on_each_member's_sign": {"agree": 3, "disagree": 0}, "on_each_pair's_order": {"agree": 3, "disagree": 0}, "mean_difference": -0.13, "mean_absolute_difference_as_percent_of_the_mean_size": 4.2, "mean_absolute_difference_in_changes_between_members_as_percent_of_their_mean_size": 3.1}}}, {"quantity": "the peak of the total cross section for ionisation by electrons, in Å²", "methods_and_checks": ["The binary-encounter-Bethe (BEB) model, on PySCF's Hartree–Fock orbitals with its threshold moved to DFT's ionisation energy, or on G₀W₀'s levels from ωB97X-D3(BJ). Both have core potentials beyond Ne. On 1 measured peak cross section of a transition metal's compound, BEB on Hartree–Fock's levels is off by 0.30 Å² (2.0%), but that is too few to judge."], "members": [{"member": "TaCl4(NH2)", "BEB on Hartree–Fock's levels": 17.9, "BEB on G₀W₀'s levels": 20.7}, {"member": "MoCl4(NH2)", "BEB on Hartree–Fock's levels": 18.2, "BEB on G₀W₀'s levels": 21.6}, {"member": "WCl4(NH2)", "BEB on Hartree–Fock's levels": 18.3, "BEB on G₀W₀'s levels": 21.6}], "agreement": {"BEB on G₀W₀'s levels against BEB on Hartree–Fock's levels": {"on_each_member's_sign": {"agree": 3, "disagree": 0}, "on_each_pair's_order": {"agree": 2, "disagree": 0, "too_close_to_tell": 1}, "mean_difference": 3.17, "mean_absolute_difference_as_percent_of_the_mean_size": 17.5, "mean_absolute_difference_in_changes_between_members_as_percent_of_their_mean_size": 150.0}}}, {"quantity": "the mean static electronic polarisability, in Å³", "methods_and_checks": ["ωB97M-V without its VV10 term, in PySCF, with all electrons in x2c-TZVPPall and diffuse functions. The polarisability is the electronic part alone, from the dipole in small static fields. The check that follows covers only the members that are marked as within it. On 16 measured polarisabilities (of hydrides, halides, three metallocenes and OsO4), ωB97M-V is off by a mean of 0.31 Å³ (3.6%), which passes the limit of 6% that was set beforehand, as do its trends."], "members": [{"member": "TaCl4(NH2)", "ωB97M-V": 16.4}, {"member": "MoCl4(NH2)", "ωB97M-V": 17.8}, {"member": "WCl4(NH2)", "ωB97M-V": 17.3}]}]}